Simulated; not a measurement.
{"property": "binding of a point defect to a dislocation", "host": "SiC", "host_structure": "zinc-blende", "dislocation": "Lomer edge dislocation", "burgers_vector": "1/2⟨110⟩, 3.08 Å long", "line": "⟨110⟩", "glide_plane": "{001}", "core": "Si core", "form": "5/7 ring (rings as seen along the line)", "defect": "Ni in place of Si", "series": ["Substitutes for Si, and its vacancy, at the Lomer edge dislocation (Si core) in 3C-SiC, by defect", "Ni in place of Si at the dislocations of 3C-SiC, by dislocation"], "definition": "The defect's energy in the perfect crystal less that at its best place found at the core, each over the same cell without it, so that a positive value means attraction. The defect is defined by the atoms added and removed, and may take any shape. The main value has the Fermi level at the middle of each method's own gap, and on each side the charge that HSE06 makes stable there, among those found. The cores' own bands keep their filling.", "cell": "A periodic cell of 560 atoms, 12.3 Å long along the line, has two straight dislocations of opposite sign. Each lies 15 Å from the nearest other, and the cell was strained to cancel its mean stress, except along the line. The two cores are chemically unlike. One dislocation takes the defect.", "method": "Plane-wave PAW DFT in our DFT code, at 0 K, with no vibrations or spin–orbit coupling. Every run has a cutoff of 330 eV (the middle of its fade, and below the program's default for many elements) and Gaussian smearing of 0.01 eV. r²SCAN relaxed the structures, at its own lattice. The values in HSE06 and a dielectric-dependent r²SCAN hybrid (15.3% exact exchange, which is 1/ε∞ in r²SCAN) are single points on those. Each supercell's energy follows our DFT code's search for lower electronic states, magnetic ones included. The reference is a perfect supercell of 576 atoms with the same length along the line. Forces are under 0.02 eV/Å, at the k-point (¼, ¼, ¼). Charged cells have Kumagai and Oba's correction, with r²SCAN's static permittivity (a mean of 9.8), and the two cells are aligned by the potential at the atoms farthest from the cores. A charge counts only where our own test finds its carriers bound to the defect, and not spread through the cell or along a core. A carrier that only a hybrid's own relaxation would trap is missed.", "search": "At the core the learned potential PET-OMat made 53 relaxations, from unlike sites and from random leaps. At each charge of the main search another learned potential relaxed 30 starts. DFT relaxed 15 structures: the lowest of those and some sites picked for their strain or bonding, and at other charges its own lowest. The perfect crystal was searched likewise, with 5 in DFT.", "known_errors": "This kind of calculation missed its small check against measurements. In Si, r²SCAN binds neutral O 44% and neutral B 90% more strongly than measured, and neutral Au 53% more weakly, though measurements average over sites. A weaker check of sites, mostly against images of nitride alloys, passed with 9 of 10: in eight cases in GaN, AlN and diamond (four from one experiment) r²SCAN puts the solute on the observed side of the core, as its size alone would, and in GaN it picks the dislocation that gathers more Al, but not the one that gathers more Mg. Binding energies in other hosts, and the charge levels, are unchecked. In 15 repeats, a cell with 1.8 times the atoms changed r²SCAN's binding by 0.025 eV (3%) on average, and by up to 0.08 eV (20%) for a charged dopant in GaAs. In 5, a longer line changed it by 0.016 eV (1%) on average. In 29 random cases, two searches from different seeds, one twice as wide and neither with exchanges of atoms, gave main values within 0.05 eV in 25. For a vacancy and an interstitial in SiC they differed by 0.6 and 0.7 eV (19 and 66%). In 6 cases the energy at some charge differed by over 0.1 eV, so the other charges and the levels are less sure. On 67 bindings in 14 semiconductors, r²SCAN in VASP differed by 0.024 eV (2%) on average, and at most by 0.18 eV (43%), for Cu in InP. That leaves out five in which VASP ended in another spin state, and those in which it gave no value. In 58 tests of r²SCAN, PBEsol and RPBE on small cells, these settings gave forces within 0.5% of those at 600 eV with the default cores.", "doubts": ["Some of these results are doubtful; see the notes after them."], "charge": {"at_the_core": 0, "in_the_perfect_crystal": -1}, "binding_energy_eV": {"r²SCAN": 1.09, "HSE06": 1.05, "dielectric-dependent r²SCAN hybrid": 0.94}, "by_charge": {"+2": {"r²SCAN at the core": "3 C + 1 Si at 1.79–2.44 Å, 0.0 μB, but not stable while the clean core is neutral, so the core itself may hold these carriers", "r²SCAN in the perfect crystal": "4 C at 1.91 Å, 0.0 μB"}, "+1": {"r²SCAN at the core": "3 C + 1 Si at 1.83–2.38 Å, 1.0 μB", "r²SCAN in the perfect crystal": "4 C at 1.93 Å, 1.0 μB", "binding_eV": {"r²SCAN": 1.43, "HSE06": 1.65}}, "0": {"r²SCAN at the core": "3 C + 1 Si at 1.86–2.31 Å, 2.0 μB", "r²SCAN in the perfect crystal": "4 C at 1.95 Å, 2.0 μB", "binding_eV": {"r²SCAN": 1.09, "HSE06": 1.24}}, "−1": {"r²SCAN at the core": "4 C at 1.98–2.34 Å, 1.0 μB", "r²SCAN in the perfect crystal": "4 C at 1.98 Å, 3.0 μB", "binding_eV": {"r²SCAN": 0.84, "HSE06": 0.91}}, "−2": {"r²SCAN at the core": "4 C at 2.04–2.33 Å, 2.0 μB", "r²SCAN in the perfect crystal": "4 C at 1.98–1.99 Å, 2.0 μB, and metastable, as freeing carriers to a band gains 0.41 eV"}}, "charge_levels": {"about": "Transitions between the charges that count, in eV above the perfect crystal's valence edge, so with no shallow, hydrogen-like ones. HSE06 has only the charges that r²SCAN makes stable in or near its gap, at the core or in the crystal. The core's are given only within the window in which the clean core stays neutral, as judged by the clean array's bands and by opening a bond to trap two carriers.", "r²SCAN": {"crystal's_gap": 1.72, "in_the_perfect_crystal": {"+2/+1": 0.03, "+1/0": 0.41, "0/−1": 0.86}, "window": [0.34, 1.66], "at_the_core": {"+1/0": 0.75, "0/−1": 1.11}, "binding_eV_with_the_Fermi_level_at_the_window's_ends": [1.43, 0.84]}, "HSE06": {"crystal's_gap": 2.23, "in_the_perfect_crystal": {"+2/+1": 0.06, "+1/0": 0.5, "0/−1": 0.92}, "window": [0.34, 2.18], "at_the_core": {"+1/0": 0.91, "0/−1": 1.25, "−1/−2": 1.81}, "binding_eV_with_the_Fermi_level_at_the_window's_ends": [1.65, 1.28]}}, "by_place": {"about": "r²SCAN's binding at each unlike place that it relaxed, with the charge 0 there and in the perfect crystal. ", "columns": ["x from the core's middle (Å)", "y", "the clean site's volume (% over the crystal's)", "nearest atoms", "binding (eV)"], "rows": [[-1.2, -2.2, 13.5, "3 C + 1 Si at 1.86–2.31 Å", 1.09], [-2.2, 0.1, 14.5, "3 C at 1.89–1.91 Å"], [0.0, 2.4, 12.6, "4 C at 1.99–2.11 Å", 0.69], [-7.8, 4.9, 0.0, "4 C at 1.91–1.98 Å", 0.18, "between the dislocations"], [0.0, -4.4, -11.1, "4 C at 1.86–1.89 Å", 0.12]]}, "structures_in_r²SCAN": {"about": "Of the main states. Atoms are given in Å from the guest, with z along the line, and at the core y normal to {001}. The crystal's nearest neighbours are 1.89 Å apart. A Löwdin charge depends on its basis, and suits only a comparison of the two places.", "clean_core": {"period_ang": 3.08, "in_6.16_ang_of_line": {"rings_of_3_4_5_or_7_atoms": {"5": 4, "7": 4}, "atoms_without_their_four_usual_neighbours": {"Si bonded to 3 C and 1 Si": 4}}, "shortest_and_longest_bonds_ang": {"Si–C": [1.8, 2.18], "Si–Si": [2.3, 2.3]}, "least_and_greatest_bond_angle_deg": [97, 129]}, "at_the_core": {"ang_from_the_core's_middle": 2.5, "side": "the extra half-plane's (compressed)", "clean_site's_Voronoi_volume_percent_over_the_crystal's": 13.5, "clean_site's_neighbours": {"C": 3, "Si": 1}, "electron's_potential_energy_at_the_clean_site_over_the_far_atoms'_eV": 0.55, "nearest_atoms": "3 C + 1 Si at 1.86–2.31 Å", "ang_off_its_site": 0.04, "host_atoms_that_moved_over_0.3_bonds": 0, "Lowdin_charge_e": 0.92, "moment_added_to_the_cell_muB": 2.0, "guest's_Hirshfeld_moment_muB": 0.97, "atoms": ["Ni 0.00 0.00 0.00", "C -1.12 1.48 0.00", "C -0.21 -1.00 -1.61", "C -0.21 -1.00 1.61", "Si 2.31 -0.06 0.00", "Si -2.80 0.37 0.00", "Si 1.18 -2.12 -1.54", "Si 1.18 -2.12 1.54", "Si -0.74 2.49 -1.55", "Si -0.74 2.49 1.55", "Si -1.74 -1.95 -1.54", "Si -1.74 -1.95 1.54", "Si 0.05 0.03 -3.10", "Si 0.05 0.03 3.10", "C 2.60 -1.00 -1.55", "C 2.60 -1.00 1.55", "C 1.19 -3.12 0.00"]}, "in_the_perfect_crystal": {"nearest_atoms": "4 C at 1.98 Å", "ang_off_its_site": 0.0, "host_atoms_that_moved_over_0.3_bonds": 0, "Lowdin_charge_e": 1.12, "moment_added_to_the_cell_muB": 3.0, "guest's_Hirshfeld_moment_muB": 1.56, "charge_correction_eV": 0.09, "atoms": ["Ni 0.00 0.00 0.00", "C 0.93 -0.66 -1.61", "C 0.93 -0.66 1.61", "C -1.86 -0.66 0.00", "C 0.00 1.98 0.00", "Si 0.01 0.00 -3.07", "Si 0.01 0.00 3.07", "Si -1.78 -2.50 0.00", "Si 1.77 2.51 0.00", "Si -2.66 0.00 -1.53", "Si 0.89 -2.50 1.54", "Si 0.89 -2.50 -1.54", "Si -2.66 0.00 1.53", "Si 2.66 0.00 -1.54", "Si -0.88 2.51 -1.53", "Si -0.88 2.51 1.53", "Si 2.66 0.00 1.54"]}}, "notes_on_the_results": {"doubts": ["So whatever happens over about 5 Å from a core may owe more to the cell than to a lone dislocation."]}, "run_times": ["r²SCAN relaxation of the host alone in the dipole's cell, with a search for lower electronic states, in our DFT code (560 atoms): 261 s on 16 vCPUs (AMD EPYC).", "a search of a defect's sites and shapes, with the learned potential PET-OMat, 2 runs (560 to 576 atoms): 169 to 239 s each on 16 vCPUs (AMD EPYC).", "r²SCAN relaxation of the defect in the dipole's cell, with a search for lower electronic states, in our DFT code, 15 runs (560 atoms): 28 to 76 s each on one H100.", "relaxations with a learned potential, and not DFT, 10 runs (560 to 576 atoms): 3 to 7 s each on one shared H100.", "HSE06 single point of the defect in the dipole's cell, with a search for lower electronic states, in our DFT code, 5 runs (560 atoms): 41 to 87 s each on one H100.", "HSE06 single point of the host alone in the dipole's cell, with a search for lower electronic states, in our DFT code (560 atoms): 32 s on one H100.", "r²SCAN relaxation of carriers that the clean core traps, in the dipole's cell, with a search for lower electronic states, in our DFT code, 2 runs (560 atoms): 277 to 365 s each on 16 vCPUs (AMD EPYC).", "dielectric-dependent r²SCAN hybrid single point of the defect in the dipole's cell, with a search for lower electronic states, in our DFT code (560 atoms): 57 s on one H100.", "dielectric-dependent r²SCAN hybrid single point of the host alone in the dipole's cell, with a search for lower electronic states, in our DFT code (560 atoms): 39 s on one H200.", "r²SCAN relaxation of the host alone in the perfect supercell, with a search for lower electronic states, in our DFT code (576 atoms): 245 s on 16 vCPUs (AMD EPYC).", "r²SCAN relaxation of the defect in the perfect supercell, with a search for lower electronic states, in our DFT code, 5 runs (576 atoms): 31 to 42 s each on one H100.", "HSE06 single point of the defect in the perfect supercell, with a search for lower electronic states, in our DFT code, 5 runs (576 atoms): 39 to 209 s each on one H100.", "HSE06 single point of the host alone in the perfect supercell, with a search for lower electronic states, in our DFT code (576 atoms): 29 s on one H200.", "dielectric-dependent r²SCAN hybrid single point of the defect in the perfect supercell, with a search for lower electronic states, in our DFT code (576 atoms): 48 s on one H100.", "dielectric-dependent r²SCAN hybrid single point of the host alone in the perfect supercell, with a search for lower electronic states, in our DFT code (576 atoms): 36 s on one H200."]}